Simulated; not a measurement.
{"formula": "Cr2SnTeO8", "space_group": "Cmmm", "property": "Bader charges", "method": {"name": "r²SCAN+U (U = 1 eV on Cr), with Bader's analysis of the density", "program": "our DFT code", "known_error": "In our tests on over 100 crystals, our DFT code's and VASP's mean charges of an element differed by 0.01 e in the median, and by about 0.3 e at most, in perchlorates, where our DFT code's match a calculation with all the electrons."}, "notes": ["A Bader charge is not an oxidation state: in a salt it's usually smaller, and in an alloy it also counts how the atoms share the space.", "Our own script averages the atoms' charges, and gives any maximum of the density on a bond between two like atoms of a non-metal or metalloid to those atoms.", "The values leave out spin–orbit coupling.", "The remaining notes are on the crystal's structure and ground state.", "In our tests on oxides, the gap in r²SCAN with a U missed measured ones by 0.5 eV on average, and was about as often too wide as too narrow.", "r²SCAN+U can choose the wrong magnetic order, or give one to a crystal that really has none."], "structure": {"cell": {"a": 6.409, "b": 6.563, "c": 6.199}, "sites": [["Cr", "4k", 0, 0, 0.2492], ["Sn", "2b", 0.5, 0, 0], ["Te", "2c", 0.5, 0, 0.5], ["O", "4g", 0.1885, 0, 0], ["O", "4h", 0.2008, 0, 0.5], ["O", "8n", 0, 0.3051, 0.2651]], "relaxed_in": "r²SCAN+U (U = 1 eV on Cr)", "starting_structure": "a calculated one from the Alexandria database"}, "values": {"mean_charges_e": {"Cr": 1.94, "Sn": 2.61, "Te": 3.46, "O": -1.25}, "mean_basin_volumes_Å3": {"Cr": 7.8, "Sn": 9.8, "Te": 8.5, "O": 12.1}}, "ground_state": {"method": "r²SCAN+U", "program": "our DFT code", "energy_above_hull_meV_per_atom": 44, "magnetic_order": "antiferromagnetic"}, "run_times": {"this_property": ["Our DFT code, r²SCAN+U single point with Bader charges (24 atoms, 150 k-points, spin-polarised): 30 s on 16 vCPUs (AMD EPYC)."]}}